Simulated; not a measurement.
{"material": "amorphous Si₀.₆B₀.₄O₁.₈ on 4H-SiC", "family": "amorphous insulators on GaN and silicon carbide", "design": {"channel": "4H-SiC", "host": "Si", "guest": "B", "share": 0.4, "nitrogen": 0}, "what": "one cell of amorphous Si₀.₆B₀.₄O₁.₈", "formula": "B18O81Si27", "method": "Quenched from the melt with the learned potential PET-MAD, which also gave the vibrations, and relaxed with its cell in r²SCAN (our DFT code). The gap with vibrations is from one snapshot, so its difference from the gap at rest is noisy. A gap is at Γ. It passes over one filled level for every 20 anions, and up to as many empty ones that are spread over fewer than ten atoms. The optical permittivity is from r²SCAN in VASP.", "check_against_measurements": {"summary": "Barriers for holes were compared with 18 photoemission values from three groups, mostly of simple oxides on GaN. A change of insulator within one group's values was 0.63 eV off, against 1.03 eV for predicting no change, but among the metal oxides alone it was hardly better than predicting no change. Barriers for electrons failed the same check (1.6 eV off, no better than no change), and oxynitrides, the interface's own dipole and the other properties are unchecked.", "properties": {"barrier for holes": {"bar": "missed, with an error in a change of 0.63 eV, where 0.5 was allowed and predicting no change gives 1.03", "least_change_taken_as_resolved": "0.65 eV"}}, "failed": {"barrier for electrons": "an error in a change of 1.63 eV, against a bar of 0.50 and 1.60 for predicting no change"}}, "known_limit": "Against 12 measured cases on GaN and SiC, ten of this method's conduction edges were within about 0.8 eV, as often high as low. MgO's was about 3 eV too low, and that of an oxide of Al and Ti 1.5 eV too high. So a change in the barrier for electrons between insulators was no better than predicting none.", "caveats": ["By our own rule, a cell is partly crystallised if its cations' strongest Bragg peak is over half a perfect crystal's. Glassy ones have 0.15 to 0.4 of it, and some lie between.", "The hybrid's gaps of these glasses can miss those of real films by about 2 eV either way. Silica's is 9.9 eV against a measured 8.9 (Afanas'ev and Stesmans, 2000), and MgO's barriers on GaN are 2.3 eV for holes and 0.1 for electrons, against a measured 1.2 and 2.8 (Supardan and colleagues, 2019)."], "quench_ps": 13.8, "partly_crystallised": false, "density_g_cm3": 2.006, "optical_permittivity_zz": 2.072, "gap_ev": {"r2scan": 6.353, "hse06": 7.446, "dielectric_dependent_pbe0": 10.619, "dielectric_dependent_pbe0_with_vibrations": 10.113}, "cations": {"B": {"anions_around": 3.0, "median_bond_angstrom": 1.367}, "Si": {"anions_around": 4.0, "median_bond_angstrom": 1.619}}, "largest_force_left_ev_angstrom": 0.054, "structure_from_learned_potential": {"lattice_angstrom": [[12.294, 0.0, 0.0], [0.0, 12.294, 0.0], [0.0, 0.0, 12.294]], "sites_fractional": [["Si", 0.6831, 0.4153, 0.9687], ["O", 0.3419, 0.0626, 0.5161], ["Si", 0.5949, 0.5066, 0.29], ["O", 0.3211, 0.1197, 0.8679], ["O", 0.3584, 0.5233, 0.0325], ["O", 0.5844, 0.8733, 0.8176], ["B", 0.9582, 0.686, 0.1629], ["O", 0.2825, 0.8082, 0.2466], ["O", 0.2311, 0.9811, 0.1865], ["O", 0.0762, 0.0761, 0.0721], ["Si", 0.2598, 0.5423, 0.3494], ["Si", 0.4347, 0.1534, 0.9223], ["O", 0.6088, 0.3055, 0.6191], ["O", 0.2263, 0.8958, 0.5885], ["Si", 0.1893, 0.6676, 0.8032], ["Si", 0.5355, 0.7748, 0.0637], ["B", 0.9849, 0.8111, 0.3258], ["O", 0.5188, 0.8545, 0.6221], ["O", 0.2306, 0.9407, 0.3764], ["O", 0.5479, 0.5254, 0.4103], ["Si", 0.5924, 0.7942, 0.7141], ["Si", 0.1633, 0.093, 0.1701], ["O", 0.5513, 0.6711, 0.7364], ["B", 0.2487, 0.9103, 0.2707], ["O", 0.8501, 0.2371, 0.2139], ["O", 0.2457, 0.1935, 0.1473], ["O", 0.196, 0.6815, 0.5444], ["O", 0.7192, 0.2281, 0.3836], ["O", 0.1588, 0.5788, 0.7099], ["O", 0.7306, 0.9757, 0.9326], ["O", 0.8886, 0.6507, 0.9251], ["Si", 0.7289, 0.7075, 0.1993], ["O", 0.8386, 0.9438, 0.1186], ["O", 0.2955, 0.2456, 0.4827], ["O", 0.7455, 0.5298, 0.955], ["Si", 0.5275, 0.5494, 0.6912], ["O", 0.5257, 0.7209, 0.4852], ["O", 0.4564, 0.272, 0.8691], ["O", 0.835, 0.5367, 0.781], ["O", 0.3772, 0.3333, 0.1312], ["O", 0.6408, 0.4939, 0.6517], ["B", 0.6439, 0.3083, 0.3711], ["Si", 0.0715, 0.1145, 0.6293], ["O", 0.6592, 0.3906, 0.2974], ["O", 0.8875, 0.3476, 0.8608], ["Si", 0.6005, 0.9573, 0.9166], ["Si", 0.4645, 0.6053, 0.4702], ["Si", 0.0059, 0.6044, 0.9648], ["O", 0.7846, 0.3643, 0.662], ["B", 0.2326, 0.8715, 0.6969], ["B", 0.0469, 0.3311, 0.6445], ["Si", 0.227, 0.054, 0.8085], ["O", 0.6535, 0.7279, 0.094], ["O", 0.4988, 0.5007, 0.2002], ["O", 0.7383, 0.3421, 0.0609], ["O", 0.3042, 0.6464, 0.864], ["O", 0.1465, 0.6105, 0.3455], ["O", 0.101, 0.2886, 0.3995], ["B", 0.3419, 0.7705, 0.1609], ["O", 0.0419, 0.5855, 0.544], ["O", 0.8079, 0.9619, 0.6444], ["Si", 0.3579, 0.6455, 0.9837], ["B", 0.3651, 0.1697, 0.5221], ["O", 0.9469, 0.0068, 0.9453], ["O", 0.6571, 0.358, 0.8491], ["O", 0.4534, 0.7789, 0.168], ["B", 0.9183, 0.9433, 0.6682], ["B", 0.5404, 0.2703, 0.5399], ["O", 0.4413, 0.5568, 0.5913], ["B", 0.0512, 0.0383, 0.9701], ["Si", 0.3837, 0.4629, 0.1472], ["O", 0.0969, 0.1017, 0.5004], ["O", 0.5493, 0.8988, 0.0227], ["O", 0.8488, 0.6682, 0.1636], ["O", 0.9253, 0.9043, 0.3217], ["Si", 0.0535, 0.1657, 0.3921], ["O", 0.5343, 0.0704, 0.8993], ["Si", 0.098, 0.6688, 0.4528], ["O", 0.6764, 0.6071, 0.2657], ["Si", 0.2989, 0.9428, 0.4893], ["B", 0.3443, 0.23, 0.1102], ["O", 0.2819, 0.9424, 0.7674], ["O", 0.4761, 0.4711, 0.7851], ["O", 0.0076, 0.7553, 0.2331], ["O", 0.0234, 0.6334, 0.0911], ["O", 0.8077, 0.1432, 0.0315], ["Si", 0.5248, 0.3816, 0.8673], ["O", 0.0096, 0.473, 0.9459], ["B", 0.1332, 0.6101, 0.6074], ["B", 0.8196, 0.5742, 0.8844], ["O", 0.1463, 0.3508, 0.5984], ["B", 0.4829, 0.8154, 0.5248], ["O", 0.9224, 0.163, 0.3972], ["B", 0.95, 0.3789, 0.9481], ["O", 0.0937, 0.1145, 0.279], ["O", 0.0054, 0.2271, 0.65], ["O", 0.9143, 0.8323, 0.6942], ["O", 0.5519, 0.4316, 0.9898], ["Si", 0.1976, 0.3318, 0.4787], ["O", 0.4799, 0.6959, 0.9737], ["O", 0.5518, 0.3021, 0.4332], ["Si", 0.8718, 0.4153, 0.7453], ["O", 0.4033, 0.8655, 0.4683], ["O", 0.2936, 0.7226, 0.0725], ["O", 0.4126, 0.1632, 0.0519], ["O", 0.4607, 0.2, 0.5697], ["Si", 0.8164, 0.1677, 0.3205], ["O", 0.72, 0.7826, 0.6801], ["O", 0.2463, 0.4435, 0.4342], ["O", 0.1863, 0.7821, 0.7406], ["B", 0.804, 0.8508, 0.673], ["O", 0.2873, 0.5, 0.2293], ["O", 0.1276, 0.0306, 0.8909], ["B", 0.6777, 0.3887, 0.6448], ["O", 0.9895, 0.4144, 0.6872], ["O", 0.773, 0.0457, 0.2918], ["O", 0.1805, 0.1191, 0.7032], ["O", 0.0998, 0.6633, 0.8977], ["Si", 0.837, 0.2581, 0.086], ["O", 0.7383, 0.8236, 0.2648], ["Si", 0.8173, 0.9296, 0.2483], ["Si", 0.8307, 0.0164, 0.0081], ["O", 0.358, 0.6168, 0.3953], ["O", 0.0038, 0.0096, 0.6694], ["O", 0.0259, 0.7746, 0.4226], ["O", 0.9474, 0.3152, 0.0394]]}, "structure_after_r2scan": {"lattice_angstrom": [[12.425, -0.045, -0.257], [-0.045, 12.183, 0.232], [-0.257, 0.232, 12.305]], "sites_fractional": [["Si", 0.6815, 0.4198, 0.9587], ["O", 0.3598, 0.0589, 0.5169], ["Si", 0.5968, 0.5021, 0.2962], ["O", 0.3142, 0.1154, 0.8709], ["O", 0.3584, 0.526, 0.035], ["O", 0.5685, 0.8852, 0.8176], ["B", 0.9566, 0.6828, 0.1614], ["O", 0.2989, 0.8163, 0.2474], ["O", 0.2242, 0.9828, 0.1824], ["O", 0.0715, 0.0827, 0.0646], ["Si", 0.2651, 0.5392, 0.3474], ["Si", 0.4245, 0.1541, 0.9301], ["O", 0.5991, 0.3252, 0.6199], ["O", 0.2337, 0.8972, 0.5858], ["Si", 0.1826, 0.6702, 0.8034], ["Si", 0.5394, 0.7738, 0.0666], ["B", 0.9926, 0.8116, 0.3219], ["O", 0.54, 0.8577, 0.613], ["O", 0.2404, 0.9453, 0.3728], ["O", 0.5531, 0.521, 0.4155], ["Si", 0.5914, 0.8007, 0.7239], ["Si", 0.1574, 0.0962, 0.1662], ["O", 0.5397, 0.6792, 0.7419], ["B", 0.2555, 0.9145, 0.2686], ["O", 0.8437, 0.2369, 0.2117], ["O", 0.2398, 0.1986, 0.1474], ["O", 0.2079, 0.6732, 0.546], ["O", 0.7183, 0.2135, 0.3807], ["O", 0.1579, 0.5763, 0.7148], ["O", 0.7249, 0.983, 0.9277], ["O", 0.8862, 0.6542, 0.9212], ["Si", 0.7344, 0.6987, 0.1996], ["O", 0.8404, 0.944, 0.1129], ["O", 0.2819, 0.2329, 0.4855], ["O", 0.7404, 0.5329, 0.9253], ["Si", 0.5236, 0.5562, 0.6974], ["O", 0.5342, 0.7204, 0.4813], ["O", 0.4404, 0.2782, 0.8816], ["O", 0.854, 0.5427, 0.7715], ["O", 0.3792, 0.3317, 0.1343], ["O", 0.6406, 0.5066, 0.6716], ["B", 0.6453, 0.2962, 0.3736], ["Si", 0.0681, 0.1086, 0.6214], ["O", 0.6588, 0.3849, 0.3038], ["O", 0.8937, 0.3491, 0.8595], ["Si", 0.5952, 0.964, 0.9178], ["Si", 0.4718, 0.6043, 0.4678], ["Si", 0.0036, 0.6089, 0.9636], ["O", 0.778, 0.3708, 0.6675], ["B", 0.2283, 0.8717, 0.6941], ["B", 0.0423, 0.3262, 0.6339], ["Si", 0.2197, 0.0499, 0.8104], ["O", 0.6555, 0.7203, 0.094], ["O", 0.4982, 0.4991, 0.2061], ["O", 0.7452, 0.3509, 0.0532], ["O", 0.2979, 0.6568, 0.8683], ["O", 0.1551, 0.611, 0.3435], ["O", 0.0966, 0.2874, 0.3922], ["B", 0.3523, 0.7741, 0.164], ["O", 0.0498, 0.5844, 0.5394], ["O", 0.8067, 0.9595, 0.6664], ["Si", 0.3564, 0.6517, 0.9875], ["B", 0.3641, 0.1692, 0.5258], ["O", 0.9406, 0.0116, 0.9388], ["O", 0.6428, 0.3509, 0.85], ["O", 0.4634, 0.7762, 0.1715], ["B", 0.9174, 0.9372, 0.677], ["B", 0.537, 0.2758, 0.5434], ["O", 0.4449, 0.5586, 0.5891], ["B", 0.0458, 0.0402, 0.965], ["Si", 0.3833, 0.462, 0.151], ["O", 0.0972, 0.0953, 0.4953], ["O", 0.556, 0.9, 0.0266], ["O", 0.8498, 0.6557, 0.1636], ["O", 0.9336, 0.9056, 0.3162], ["Si", 0.0518, 0.1619, 0.3853], ["O", 0.5266, 0.0774, 0.9078], ["Si", 0.111, 0.6665, 0.4498], ["O", 0.6809, 0.6009, 0.2713], ["Si", 0.3077, 0.942, 0.4887], ["B", 0.3394, 0.2299, 0.1134], ["O", 0.2727, 0.9387, 0.7714], ["O", 0.4673, 0.4751, 0.7865], ["O", 0.0036, 0.753, 0.2318], ["O", 0.0217, 0.639, 0.0889], ["O", 0.8075, 0.1474, 0.0264], ["Si", 0.5159, 0.3835, 0.8721], ["O", 0.0097, 0.4768, 0.9506], ["B", 0.1396, 0.6058, 0.6084], ["B", 0.8234, 0.5786, 0.8691], ["O", 0.1399, 0.3501, 0.5905], ["B", 0.4935, 0.8139, 0.5219], ["O", 0.9226, 0.1551, 0.392], ["B", 0.9529, 0.3806, 0.9503], ["O", 0.0893, 0.1145, 0.2728], ["O", 0.0011, 0.221, 0.6347], ["O", 0.9148, 0.8259, 0.7105], ["O", 0.5553, 0.4396, 0.988], ["Si", 0.1929, 0.3274, 0.4756], ["O", 0.4769, 0.7016, 0.9757], ["O", 0.5562, 0.2862, 0.4347], ["Si", 0.8769, 0.4169, 0.7414], ["O", 0.4053, 0.8589, 0.4716], ["O", 0.2991, 0.7268, 0.0774], ["O", 0.4021, 0.1593, 0.0587], ["O", 0.4516, 0.2154, 0.5772], ["Si", 0.8139, 0.1607, 0.3164], ["O", 0.7211, 0.7815, 0.7209], ["O", 0.2504, 0.4373, 0.4324], ["O", 0.1741, 0.7822, 0.7307], ["B", 0.8044, 0.8481, 0.7014], ["O", 0.2882, 0.4965, 0.229], ["O", 0.1213, 0.0264, 0.8899], ["B", 0.6724, 0.4008, 0.6544], ["O", 0.9868, 0.4071, 0.6783], ["O", 0.7731, 0.0383, 0.2845], ["O", 0.1745, 0.1167, 0.7015], ["O", 0.0956, 0.6669, 0.8954], ["Si", 0.8376, 0.2606, 0.0831], ["O", 0.7496, 0.8154, 0.2605], ["Si", 0.8227, 0.9261, 0.2424], ["Si", 0.8285, 0.0208, 0.0021], ["O", 0.3648, 0.6137, 0.3902], ["O", 0.0028, 0.0009, 0.6609], ["O", 0.0436, 0.7768, 0.4175], ["O", 0.9498, 0.3148, 0.0428]]}, "run_times": ["r²SCAN and HSE06 on the channel's crystal in our DFT code (8 atoms): 8 s on 16 vCPUs (Intel Xeon).", "melt, quench and vibrations of the glass with PET-MAD, 6 runs (126 atoms): 2,717 to 3,313 s each on 4 vCPUs (AMD EPYC).", "r²SCAN relaxation of the glass in our DFT code, 6 runs (126 atoms): 132 to 753 s each on 16 vCPUs (AMD EPYC, Intel Xeon).", "levels of the glass in our DFT code, once with HSE06 and twice with dielectric-dependent PBE0, 6 runs (126 atoms): 256 to 640 s each on 16 vCPUs (AMD EPYC, Intel Xeon).", "melt and quench of the insulator on the channel with PET-MAD, 10 runs (292 atoms): 776 to 1,796 s each on 16 vCPUs (AMD EPYC, Intel Xeon).", "r²SCAN relaxation of the stack in our DFT code, 10 runs (388 atoms): 142 to 260 s each on 16 vCPUs (AMD EPYC, Intel Xeon)."]}